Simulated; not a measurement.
{"formula": "BiInO3", "space_group": "Pna2_1", "property": "Seebeck coefficient against doping and temperature", "of": {"carriers": "holes"}, "method": {"name": "Boltzmann equation at a constant relaxation time, on r²SCAN's bands with spin–orbit coupling", "program": "The DFT code and BoltzTraP2 26.3.1", "known_error": "In our only tests with gaps over 1 eV in r²SCAN, on three oxides and TiCoSb, whose gaps reach 2.2 eV, it fell short of all 14 measured coefficients, typically by a third. Our checks add no k-points between the lines that a note describes, so a value can occasionally be off by several times what they show, above all where many bands cross near an edge, as in a supercell."}, "notes": ["Each mass is that of one parabolic band with as many holes and the same conductivity or Seebeck coefficient.", "The values without an axis are for grains of all orientations side by side.", "While one sign of carrier conducts, the coefficient depends on how the relaxation time changes with energy, and not on its length. The second set of values has scattering in proportion to the density of states, which in doped crystals missed measurements by more, nearly always falling short, and sometimes had the wrong sign.", "Doping only moves the Fermi level in the static crystal's bands, which is crude at 10²¹ per cm³. Phonon drag and polarons are left out, and whether the crystal can be so doped or so heated isn't calculated.", "The remaining notes are on the crystal's structure and ground state.", "With spin–orbit coupling a gap in r²SCAN is usually too narrow, so it needn't be nearer the real one than the gap without."], "caution": "Some of these results are doubtful; see the notes after them.", "values": {"net_doping_per_cm3": [1e+18, 1e+19, 1e+20, 1e+21], "seebeck_coefficient_microvolt_per_K": {"300 K": [765, 566, 369, 179], "600 K": [820, 621, 423, 224], "900 K": [842, 644, 445, 245]}, "seebeck_coefficient_with_scattering_by_density_of_states_microvolt_per_K": {"300 K": [702, 504, 309, 140], "600 K": [799, 601, 403, 211], "900 K": [839, 641, 442, 246]}, "seebeck_coefficient_by_axis_microvolt_per_K": {"a": {"300 K": [776, 578, 381, 188], "600 K": [831, 633, 434, 235], "900 K": [852, 654, 455, 255]}, "b": {"300 K": [768, 570, 372, 182], "600 K": [820, 621, 423, 223], "900 K": [839, 640, 442, 241]}, "c": {"300 K": [757, 558, 361, 171], "600 K": [813, 614, 416, 217], "900 K": [837, 639, 440, 241]}}, "conductivity_over_relaxation_time_1e18_per_ohm_m_s": {"300 K": [0.0085, 0.085, 0.85, 7.9], "600 K": [0.0065, 0.065, 0.64, 6.1], "900 K": [0.0052, 0.052, 0.51, 4.9]}, "conductivity_over_relaxation_time_by_axis_1e18_per_ohm_m_s": {"a": {"300 K": [0.0062, 0.062, 0.62, 6.0], "600 K": [0.0052, 0.052, 0.52, 5.0], "900 K": [0.0044, 0.044, 0.43, 4.2]}, "b": {"300 K": [0.0074, 0.074, 0.74, 7.0], "600 K": [0.0057, 0.057, 0.57, 5.4], "900 K": [0.0045, 0.045, 0.45, 4.3]}, "c": {"300 K": [0.012, 0.12, 1.2, 11], "600 K": [0.0085, 0.085, 0.84, 7.9], "900 K": [0.0066, 0.066, 0.66, 6.2]}}, "fermi_level_below_the_valence_band_top_eV": {"300 K": [-0.16, -0.1, -0.04, 0.03], "600 K": [-0.39, -0.27, -0.15, -0.02], "900 K": [-0.62, -0.45, -0.27, -0.08]}, "conductivity_mass_in_electron_masses": {"300 K": [3.3, 3.3, 3.3, 3.6], "600 K": [4.4, 4.4, 4.4, 4.6], "900 K": [5.5, 5.5, 5.5, 5.7]}, "seebeck_mass_in_electron_masses": {"300 K": [8.2, 8.2, 8.2, 8.0], "600 K": [6.3, 6.3, 6.2, 5.9], "900 K": [5.0, 4.9, 4.9, 4.7]}, "highest_power_factor_over_relaxation_time_1e10_W_per_m_K2_s": {"300 K": 25, "600 K": 31, "900 K": 29}, "doping_at_that_power_factor_per_cm3": {"300 K": 1e+21, "600 K": 1e+21, "900 K": 1e+21}, "seebeck_coefficient_at_that_power_factor_microvolt_per_K": {"300 K": 179, "600 K": 224, "900 K": 245}, "gap_of_these_bands_eV": 3.06}, "structure": {"cell": {"a": 5.965, "b": 5.624, "c": 8.436}, "sites": [["Bi", "4a", 0.062, 0.0049, 0], ["In", "4a", 0.0023, 0.5023, 0.2208], ["O", "4a", 0.0457, 0.611, 0.4619], ["O", "4a", 0.1671, 0.163, 0.2254], ["O", "4a", 0.2045, 0.197, 0.6427]], "relaxed_in": "r²SCAN", "starting_structure": "a calculated one from the Materials Project"}, "ground_state": {"method": "r²SCAN", "program": "dft", "energy_above_hull_meV_per_atom": 29, "magnetic_order": "none"}, "notes_on_the_results": {"notes": ["The bands have a gap of 3.06 eV, against a gap of 3.47 eV without spin–orbit coupling.", "Within 0.3 eV of their top, the valence bands have maxima at the zone-boundary point k = (0, 0.5, 0.5) (one valley, shared by 2 bands), at a point near k = (0.42, 0.24, 0) (2 valleys, with one spin, 0.02 eV lower), at a point near k = (0.5, 0.18, 0) (2 valleys, with one spin, 0.03 eV lower), at a point near k = (0.5, 0.18, 0) (2 valleys, 0.06 eV lower) and further off at other points. Here k is in the reciprocal axes of the conventional cell. Valleys with a barrier of under 15 meV between them count as one. Where the coupling parts the spins, a valley that is named for a point may lie beside it. Where two bands cross, the interpolation can make the crossing look like a valley.", "The sums count the calculated bands' states within 1.2 eV of the band edges, with BoltzTraP2's limit on the Fermi function's argument (fd._FD_XMAX) set to 60. For the second set, our script finds the mean squared velocity at each energy in bins of 0.005 meV, on up to eight randomly shifted k-meshes.", "BoltzTraP2 interpolated the bands from 558 k-points that symmetry leaves distinct, and misses further points near the edges by about 1 meV. The crystal's lattice planes lie up to 8.4 Å apart, so each k-point near a band edge was put on a line of 12 across the zone, at right angles to those planes. As a check, the sums were repeated with lines of half as many, and with a Fourier series that is smoother from one line to the next, each time with other random shifts. That changes the given tables of Seebeck coefficients and conductivities by 2% or less, with a coefficient's size taken as at least 86 μV/K and at most 500.", "The highest power factor is sought among the dopings of 10¹⁷ to 10²¹ per cm³ that give the coefficient the carriers' own sign, and leave the Fermi level within 0.5 eV of the gap. At 300, 600 and 900 K it is still rising at one of those limits.", "The remaining notes are on the crystal's structure and ground state.", "Without spin–orbit coupling, a wide gap in r²SCAN of an oxide of Bi is typically within about 10% of the measured edge of absorption."]}, "run_times": {"this_property": ["r²SCAN+SOC single point with band energies, 5 runs (20 atoms, 36 k-points): from 43 s (bands at 36 k-points) to 4.2 min (bands at 159 k-points) on 16 vCPUs, summing to 12 min.", "BoltzTraP2, band interpolation and Boltzmann transport, 3 runs (20 atoms, 26 bands): from 25 s to 39 s (both of those: 558 irreducible k-points) on 4 vCPUs (AMD EPYC), summing to 94 s.", "BoltzTraP2, band interpolation and search for valleys (20 atoms, 26 bands, 246 irreducible k-points): 3 s on 4 vCPUs (AMD EPYC).", "Together these used 3.3 vCPU-hours."]}}